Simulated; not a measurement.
{"formula": "BaInBi2", "space_group": "P4/nmm", "property": "Bader charges", "method": {"name": "r²SCAN+rVV10, with Bader's analysis of the density", "program": "our DFT code", "known_error": "In our tests on over 100 crystals, our DFT code's and VASP's mean charges of an element differed by 0.01 e in the median, and by about 0.3 e at most, in perchlorates, where our DFT code's match a calculation with all the electrons."}, "notes": ["Sites are numbered by element in the order of the structure's list, and are given only where an element's atoms differ by 0.05 e or more.", "A Bader charge is not an oxidation state: in a salt it's usually smaller, and in an alloy it also counts how the atoms share the space.", "Our own script averages the atoms' charges, and gives any maximum of the density on a bond between two like atoms of a non-metal or metalloid to those atoms.", "Electrons between the atoms, as in an electride, count as an atom's unless the density has a maximum there.", "The values leave out spin–orbit coupling."], "caution": "The crystal's structure or ground state is in some doubt; see the notes after the results.", "structure": {"origin_choice": 2, "cell": {"a": 5, "c": 11.137}, "sites": [["Ba", "2c", 0.25, 0.25, 0.2682], ["In", "2a", 0.75, 0.25, 0], ["Bi", "2b", 0.75, 0.25, 0.5], ["Bi", "2c", 0.25, 0.25, 0.8386]], "relaxed_in": "r²SCAN+rVV10", "starting_structure": "a calculated one from the Alexandria database"}, "values": {"mean_charges_e": {"Ba": 1.24, "In": 0.05, "Bi": -0.64}, "charges_of_unlike_sites_e": {"Bi1": -0.69, "Bi2": -0.6}, "mean_basin_volumes_Å3": {"Ba": 29.0, "In": 27.3, "Bi": 41.5}}, "ground_state": {"method": "r²SCAN+rVV10", "program": "our DFT code", "energy_above_hull_meV_per_atom": 75, "magnetic_order": "none"}, "notes_on_the_results": {"notes": ["The remaining notes are on the crystal's structure and ground state.", "Another structure of this formula, one from Alexandria in space group C2/c, lies 33 meV per atom below the crystal."]}, "run_times": {"this_property": ["Our DFT code, r²SCAN+rVV10 single point with Bader charges (8 atoms, 294 k-points): 29 s on 4 vCPUs (Intel Xeon)."]}}